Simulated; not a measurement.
{"formula": "Ba2Sr6MnTi7O22", "space_group": "Cmm2", "property": "effective masses", "method": {"name": "r²SCAN+U without spin–orbit coupling or phonons, as the bare bands' conductivity masses, averaged over each edge's carriers at 300 K", "program": "The DFT code and BoltzTraP2 26.3.1"}, "notes": ["A carrier's mass is the harmonic mean over directions.", "The distance to the next band is the least at one k-point, among the states within 0.1 eV of the edge.", "The moments are held in their order, which a real crystal may have lost at 300 K. Another order, even of nearly the same energy, can halve or double a heavy mass.", "Values are capped at 50 mₑ. A heavier mass is only rough, and the interpolation's noise can make it far too light.", "The calculated cell is nearly 4 copies of a smaller one. That folds the bands, so the next band can be the same one, brought from another wavevector.", "These masses can depend strongly on the U, and with the same U two codes differed by a quarter in one of our tests. Real carriers in such a crystal may hop as small polarons, which are left out.", "The remaining notes are on the crystal's structure and ground state.", "In our tests on oxides, the gap in r²SCAN with a U missed measured ones by 0.5 eV on average, and was about as often too wide as too narrow.", "r²SCAN+U can choose the wrong magnetic order, or give one to a crystal that really has none."], "caution": "Some of these results are doubtful; see the notes after them.", "structure": {"cell": {"a": 11.183, "b": 11.233, "c": 7.792}, "sites": [["Ba", "4d", 0.2477, 0, 0.0012], ["Sr", "4d", 0.2575, 0, 0.4948], ["Sr", "4e", 0, 0.2567, 0.4949], ["Sr", "4e", 0, 0.2559, 0.0043], ["Mn", "2a", 0, 0, 0.2778], ["Ti", "2a", 0, 0, 0.7297], ["Ti", "2b", 0, 0.5, 0.2492], ["Ti", "2b", 0, 0.5, 0.7473], ["Ti", "4c", 0.25, 0.25, 0.2523], ["Ti", "4c", 0.25, 0.25, 0.7459], ["O", "2b", 0, 0.5, 0.4978], ["O", "2b", 0, 0.5, 0.9968], ["O", "4c", 0.25, 0.25, 0.4996], ["O", "4c", 0.25, 0.25, 0.9926], ["O", "8f", 0.122, 0.1236, 0.7386], ["O", "8f", 0.1231, 0.3756, 0.2509], ["O", "8f", 0.1239, 0.3745, 0.7433], ["O", "8f", 0.127, 0.1304, 0.2507]], "relaxed_in": "r²SCAN+U (U = 1.7 eV on Mn and 1.4 eV on Ti)", "starting_structure": "a calculated one from the Materials Project"}, "values": {"electron_mass_mₑ": 0.78, "electron_masses_by_direction_mₑ": {"along c": 0.51, "along a": 1.1, "along b": 1.1}, "electron_density_of_states_mass_mₑ": 2.7, "effective_density_of_conduction_states_at_300_K_per_cm3": 1.1e+20, "distance_to_the_next_conduction_band_of_its_spin_eV": 0.0, "hole_mass_mₑ": 34, "hole_masses_by_direction_mₑ": {"along a": 22, "along b": 24, "along c": "over 50"}, "hole_density_of_states_mass_mₑ": 13, "effective_density_of_valence_states_at_300_K_per_cm3": 1.1e+21, "distance_to_the_next_valence_band_of_its_spin_eV": 0.11}, "ground_state": {"method": "r²SCAN+U", "program": "dft", "energy_above_hull_meV_per_atom": 64, "magnetic_order": "antiferromagnetic"}, "notes_on_the_results": {"notes": ["Holes: 22.4 mₑ along a, 23.7 along b and over 700 along c, with a harmonic mean of 34.0. Their density-of-states mass, with all bands and valleys, is 12.8 mₑ. At the edge's own wavevector, the next band of its spin lies 0.18 eV lower. Among the states within 0.1 eV of the edge, that vertical distance falls to about 0.11 eV.", "The gap of these bands, 0.65 eV, is well under HSE06's, 1.24, but HSE06 can overstate the gaps of such compounds, so either may be the nearer.", "The remaining notes are on the crystal's structure and ground state.", "The lowest calculated mixture of competing phases rests on the fitted energy of Mn, with which that metal's compounds are usually off by 0.1 eV for each of its atoms, and seldom by over 0.3. Alloys and other metal-rich compounds of Mn are left out in r²SCAN+U, and one of them might lower the mixture.", "In rougher runs, whose k-points may differ, another magnetic order lies only 1.7 meV per Mn above the one that is given, and has a gap in r²SCAN+U that is about 0.5 eV narrower."], "on_the_method": {"known_error": "We have no test on magnets or on bands as narrow as its holes', whose masses depend strongly on the functional and the U, and whose real carriers often hop as small polarons."}}, "run_times": {"this_property": ["r²SCAN+U single point with band energies, 8 runs (76 atoms, 48 k-points, spin-polarised): from 1.9 min (bands at 17 k-points) to 25 min (bands at 160 k-points) on 16 vCPUs, summing to 2.0 h.", "BoltzTraP2, band interpolation and Boltzmann transport (76 atoms, 12 bands, 516 irreducible k-points): 10 s on 4 vCPUs (AMD EPYC).", "Together these used 32 vCPU-hours."]}}